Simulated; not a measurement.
{"formula": "Sc6IrAu5", "space_group": "Cmmm", "property": "relaxed structure and formation energy", "method": {"name": "r²SCAN", "program": "our DFT code", "known_error": "On alloys and other crystals with few anions or none in our tests, it missed measured formation enthalpies by 0.05 eV per atom and volumes by 1.5% on average. Its competing phases and elements may have used any of our builds. Put on one zero, their energies agreed within 0.13 meV per atom in nine of ten, but about one magnetic run in fifty ended in another state."}, "notes": ["A learned potential took the relaxation's first steps, and DFT finished it. No distortion of lower symmetry was looked for, except any that an order of spins or orbitals brings, so the crystal may be unstable against one.", "The values with spin–orbit coupling rest on a further run, with no atom moved. All the others leave it out. In our tests on six compounds, our DFT code and VASP differed by 0.01 eV per atom on average in the coupling's effect on the formation energy.", "The hull is built from a list of measured and predicted phases of these elements, in the same method. Most of those were relaxed by a learned potential and then loosely by DFT, which in a few left the potential's cell as it was.", "In our tests the cohesive energies of 22 transition metals missed by 0.4 eV per atom on average, and a compound carries its elements' errors in proportion.", "The states at the Fermi level are averaged over about 0.1 eV.", "A label such as Sc1 counts that element's sites, in the structure's order.", "The formation energy is relative to hcp Sc (ferromagnetic in r²SCAN, unlike the real metal; the moments lower that metal by about 40 meV per Sc atom), fcc Ir and fcc Au.", "Our list of phases has no other structure of this formula, so none was compared."], "values": {"formation_energy_eV_per_atom": -0.886, "energy_above_hull_meV_per_atom": 19, "cohesive_energy_eV_per_atom": 4.92, "band_gap_eV": 0.0, "states_at_fermi_level_per_eV_per_atom": 0.58, "unenhanced_sommerfeld_coefficient_mJ_per_K2_per_mol_of_atoms": 1.38, "density_g_per_cm3": 10.59, "volume_Å3_per_atom": 18.91, "magnetic_order": "none", "formation_energy_with_spin_orbit_eV_per_atom": -0.913, "band_gap_with_spin_orbit_eV": 0.0, "states_at_fermi_level_with_spin_orbit_per_eV_per_atom": 0.56, "dimensions_of_bonding": 3, "is_polar": false, "nearest_neighbours_Å": {"Sc–Ir": 2.83, "Sc–Au": 2.87}, "neighbours": {"Sc1": "6 Au (2 at 2.87, 2 at 2.94 and 2 at 2.95 Å), 2 Ir at 2.88 Å and 6 Sc (1 at 3.23, 4 at 3.32 and 1 at 3.46 Å)", "Sc2": "1 Ir at 2.83 Å, 7 Au at 2.88 to 2.97 Å and 6 Sc at 3.27 to 3.45 Å", "Ir": "8 Sc (4 at 2.83 and 4 at 2.88 Å) and 6 Au (2 at 3.35 and 4 at 3.36 Å)", "Au1": "8 Sc (4 at 2.88 and 4 at 2.94 Å), 2 Ir at 3.35 Å and 4 Au at 3.37 Å", "Au2": "8 Sc (2 at 2.87, 4 at 2.89 and 2 at 2.94 Å), 4 Au (2 at 3.35 and 2 at 3.37 Å) and 2 Ir at 3.36 Å", "Au3": "8 Sc (4 at 2.93, 2 at 2.95 and 2 at 2.97 Å) and 6 Au (2 at 3.34, 2 at 3.35 and 2 at 3.37 Å)"}, "lowest_mixture_of_other_formulas": [{"formula": "ScAu", "space_group": "Cmcm", "share_of_atoms": 0.792, "formation_energy_eV_per_atom": -0.86, "structure_is_by_analogy": true}, {"formula": "Sc5Ir4Au", "space_group": "P4/mmm", "share_of_atoms": 0.208, "formation_energy_eV_per_atom": -1.073, "structure_is_from": "Alexandria"}], "energy_above_that_mixture_meV_per_atom": 19}, "structure": {"cell": {"a": 4.758, "b": 14.256, "c": 6.692}, "sites": [["Sc", "4k", 0, 0, 0.2413], ["Sc", "8n", 0, 0.3378, 0.2445], ["Ir", "2b", 0.5, 0, 0], ["Au", "2c", 0.5, 0, 0.5], ["Au", "4i", 0, 0.1662, 0], ["Au", "4j", 0, 0.1678, 0.5]], "relaxed_in": "r²SCAN", "before_relaxation": {"source": "a calculated one from the Alexandria database", "space_group": "Cmmm", "cell": {"a": 4.756, "b": 14.303, "c": 6.8}, "sites": [["Sc", "4k", 0, 0, 0.2387], ["Sc", "8n", 0, 0.3383, 0.2449], ["Ir", "2b", 0.5, 0, 0], ["Au", "2c", 0.5, 0, 0.5], ["Au", "4i", 0, 0.1691, 0], ["Au", "4j", 0, 0.1661, 0.5]]}}, "notes_on_the_results": {"notes": ["The ScAu in the mixture lies 5 meV per atom below a measured form, which is in space group Pm-3m (COD 1510291).", "No lower state came from starting with parallel or opposed spins."]}, "run_times": {"relaxation_and_ground_state": ["The learned potential PET-MAD, first guess at the structure, which DFT may not use (12 atoms): 15 s on 4 vCPUs (AMD EPYC).", "Our DFT code, r²SCAN single point, 10 runs (12 atoms): from 15 s (144 k-points, light settings) to 55 s (144 k-points, spin-polarised, light settings) on 4 vCPUs (AMD EPYC), summing to 5.4 min.", "Our DFT code, r²SCAN single point, 2 runs (24 atoms, 80 k-points, spin-polarised, light settings): 17 to 18 s each on 16 vCPUs (AMD EPYC).", "Our DFT code, r²SCAN relaxation, 2 runs (12 atoms): 16 s (162 k-points, 6 steps) and 19 s (384 k-points, 5 steps) on 16 vCPUs (AMD EPYC).", "Our DFT code, r²SCAN single point with band energies (12 atoms, 192 k-points, bands at 190 k-points): 15 s on 16 vCPUs (AMD EPYC).", "Our DFT code, r²SCAN single point with density of states (12 atoms, 72 k-points, 576-point k-mesh for the density of states): 11 s on 16 vCPUs (AMD EPYC).", "Our DFT code, r²SCAN+SOC single point with density of states (12 atoms, 72 k-points, 576-point k-mesh for the density of states): 34 s on 16 vCPUs (AMD EPYC).", "Together these used 57 vCPU-minutes."]}}